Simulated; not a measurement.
{"formula": "Cs3Ca2PbF9", "space_group": "P-3m1", "property": "Bader charges", "method": {"name": "r²SCAN, with Bader's analysis of the density", "program": "our DFT code", "known_error": "In our tests on over 100 crystals, our DFT code's and VASP's mean charges of an element differed by 0.01 e in the median, and by about 0.3 e at most, in perchlorates, where our DFT code's match a calculation with all the electrons."}, "notes": ["A Bader charge is not an oxidation state: in a salt it's usually smaller, and in an alloy it also counts how the atoms share the space.", "Our own script averages the atoms' charges, and gives any maximum of the density on a bond between two like atoms of a non-metal or metalloid to those atoms.", "The values leave out spin–orbit coupling.", "The remaining notes are on the crystal's structure and ground state.", "Without spin–orbit coupling, the gap in r²SCAN of a halide of Tl or Pb is typically about 10% too narrow.", "With spin–orbit coupling a gap in r²SCAN is usually too narrow, so it needn't be nearer the real one than the gap without."], "values": {"mean_charges_e": {"Cs": 0.91, "Ca": 1.67, "Pb": 1.58, "F": -0.85}, "mean_basin_volumes_Å3": {"Cs": 34.3, "Ca": 11.5, "Pb": 20.5, "F": 16.6}}, "structure": {"cell": {"a": 6.526, "c": 8.014}, "sites": [["Cs", "1a", 0, 0, 0], ["Cs", "2d", "1/3", "2/3", 0.334], ["Ca", "2d", "1/3", "2/3", 0.8445], ["Pb", "1b", 0, 0, 0.5], ["F", "3e", 0.5, 0, 0], ["F", "6i", 0.1738, 0.8262, 0.6781]], "relaxed_in": "r²SCAN", "starting_structure": "a calculated one from the Alexandria database"}, "ground_state": {"method": "r²SCAN", "program": "our DFT code", "energy_above_hull_meV_per_atom": 5, "magnetic_order": "none"}, "run_times": {"this_property": ["Our DFT code, r²SCAN single point with Bader charges (15 atoms, 144 k-points): 33 s on 4 vCPUs (Intel Xeon)."]}}